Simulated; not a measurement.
{"formula": "InAlSnF6", "space_group": "Cm", "property": "lattice thermal conductivity", "of": {"temperature_K": 300}, "method": {"name": "the phonons' Boltzmann equation with three-phonon, four-phonon and isotope scattering, and wave-like tunnelling between branches, on forces from r²SCAN+rVV10", "program": "The DFT code, phono3py 4.13 and FourPhonon 1.3, with our own scripts for the force constants", "known_error": "In our tests near 300 K, some in PBEsol, crystals that were too anharmonic for this method or had imaginary modes came out at 0.3 to 4 times the measured value."}, "notes": ["The crystal is taken as perfectly ordered, and any mixing of its elements on one kind of site, as in a solid solution, would usually lower the conductivity, and greatly if their masses differ widely.", "An element's sites are numbered in the order in which the structure lists them.", "Wavevectors q are in the reciprocal axes of the conventional cell.", "The values leave out spin–orbit coupling.", "The remaining notes are on the crystal's structure and ground state.", "The gap of a halide in r²SCAN+rVV10 is typically 25 to 35% too narrow, by our tests."], "caution": "Some of these results are doubtful; see the notes after them.", "structure": {"cell": {"a": 9.117, "b": 6.019, "c": 4.92, "beta": 90.42}, "sites": [["In", "2a", 0, 0, 0], ["Al", "2a", 0.3351, 0, 0.4335], ["Sn", "2a", 0.6603, 0, 0.5322], ["F", "2a", 0.2013, 0, 0.6907], ["F", "2a", 0.4958, 0, 0.2008], ["F", "4b", 0.2395, 0.2162, 0.2507], ["F", "4b", 0.4477, 0.2078, 0.6101]], "relaxed_in": "r²SCAN+rVV10", "starting_structure": "a calculated one from the Alexandria database"}, "values": {"conductivity_W_per_m_K": null}, "ground_state": {"method": "r²SCAN+rVV10", "program": "dft", "energy_above_hull_meV_per_atom": 93, "magnetic_order": "none"}, "notes_on_the_results": {"notes": ["The conductivity isn't settled, since at 300 K the calculated widths of its phonons are on average 8.8% of their frequencies, and we trust this perturbation theory only up to 8%. The fitted force constants give no imaginary phonon.", "Much of the heat would pass by tunnelling between modes, which this method overestimates in a crystal of weakly bound layers, chains or molecules. The solution itself came to 0.85 W/(m K), as a mean over directions. That and the figures below may be far off, and count as no values. In our tests, crystals that were too anharmonic mostly came out at 0.4 to 0.9 times their measured conductivities, but CuI at 4 times. The force constants were fitted to the forces in 158 randomly displaced supercells, with Born charges found by perturbation theory with r²SCAN.", "By direction, the solution came to 1.15 W/(m K) along a, 0.84 along b and 0.56 along c. The lowest isn't settled, since much of it is tunnelling between modes, which this method overestimates across weakly bound layers or chains.", "The heat capacity is 2.35 MJ/(m³ K). In displacements as large as classical thermal motion's, the cubic forces are 19% of the harmonic ones. The strongest bonds set that figure, which says little of a loosely held atom. Over all the modes, most of which carry little heat, the phonons' widths are on average 8.8% of their frequencies. Four-phonon collisions make 24% of the scattering of those that carry the heat.", "Half of the heat is carried by phonons below 37 cm⁻¹, and nine tenths below 294, in a spectrum that reaches 665 and whose widest gap runs from 434 to 517. Half is carried by free paths of over 3.7 nm, in modes that hold 1.3% of the heat capacity. Half is carried by phonons that are faster than 1.8 km/s, and half by those that live longer than 1.9 ps. These medians follow whichever modes still carry the heat, so more scattering can raise them.", "By frequency, in steps of 50 cm⁻¹ from zero, the shares of the heat are 65, 13, 3, 5, 3, 2, 2, 2 and 1%, with 5% above 450. By branch, counted from the lowest at each wavevector, the first 6 carry 26, 21, 22, 2, 2 and 3%, and the other 21 together 23%.", "These are the 8 modes with the largest shares of the heat on this mesh of 990 wavevectors, each with its number of equivalent wavevectors, its frequency, speed and lifetime, and their joint share: branch 1 at q = (0, 0, 1/11), ×2, 2 cm⁻¹, 5.9 km/s, 6.1 ps, 4.4%; branch 3 at q = (1/5, 0, 0), ×2, 29 cm⁻¹, 3.9 km/s, 9.6 ps, 3.7%; branch 3 at q = (1/5, 1/9, 0), ×4, 37 cm⁻¹, 3.4 km/s, 4.5 ps, 2.0%; branch 3 at q = (0, 0, 1/11), ×2, 19 cm⁻¹, 2.3 km/s, 17 ps, 1.9%; branch 2 at q = (0, 1/9, 0), ×2, 12 cm⁻¹, 2.2 km/s, 18 ps, 1.8%; branch 1 at q = (1/5, 1/9, 0), ×4, 7 cm⁻¹, 3.5 km/s, 3.6 ps, 1.8%; branch 3 at q = (1/5, 0, −1/11), ×2, 32 cm⁻¹, 3.4 km/s, 6.6 ps, 1.5%; branch 3 at q = (0, 1/9, 0), ×2, 19 cm⁻¹, 2.7 km/s, 10 ps, 1.5%. The modes nearest Γ also stand for the longer waves that the mesh misses, so their shares, and those of the lowest frequencies, depend on the mesh. The four-phonon rates are sampled at random, so the lifetime and share of a mode that is scattered mostly that way can be far off.", "It would be 25% higher without four-phonon scattering, the same with one isotope of each element, and 1% lower by relaxation times, which treat every collision as resisting the flow. Tunnelling between modes gives 39% of it, or 0.33 W/(m K), which is left out of the shares of the heat above. Our own correction for the longest sound waves, which phono3py's mesh samples poorly, gives 8% of the conductivity. In grains of 100 nm, whose walls scatter every phonon, it is 0.80 W/(m K), or 94% as much. That includes 0.33 W/(m K) of tunnelling, which was calculated again with the walls' scattering added to the modes' widths. Of the heat in those grains, tunnelling aside, half is carried below 39 cm⁻¹ and nine tenths below 304, and the lowest three branches carry 67%. Tunnelling isn't calculated again for the mean values without four-phonon scattering and with one isotope of each element, but is held at 0.33 W/(m K).", "By the fitted force constants, the lowest optical mode at Γ is 61 cm⁻¹, with 56% of its kinetic energy on F (21% on F1 and 15% on F4), 25% on Sn and 19% on In; and the lowest mode of the waves that double the cell, at q = (0, 0, 1/2), is 36 cm⁻¹, with 68% of its kinetic energy on F (33% on F1 and 18% on F4) and 22% on Sn. Under 40 cm⁻¹ the fit can be off by tens of cm⁻¹, and can hide a weak instability. A mode can be low because its atoms are heavy, so these shares needn't show which atom is held most loosely.", "At 300 K its phonons are strongly damped. Heat then also shifts their frequencies, which is left out, and can change the value by a third or more.", "A separate calculation of its harmonic spectrum, by frozen waves, found no imaginary mode at its own wavevectors.", "The remaining notes are on the crystal's structure and ground state.", "The crystal's relaxation began in space group P1 with 9 atoms in the primitive cell, and ended within 0.03 Å of the higher symmetry of space group Cm."]}, "run_times": {"this_property": ["Drawing of randomly displaced supercells: 2 s on 4 vCPUs (AMD EPYC).", "r²SCAN+rVV10 single point, 76 runs: from 5 s (45 atoms, 6 k-points) to 15 s (45 atoms, 9 k-points) on 16 vCPUs (AMD EPYC), summing to 12 min.", "r²SCAN+rVV10 single point, 86 runs: from 8 s (27 atoms, 2×2×2 k-mesh) to 20 s (45 atoms, 4 k-points) on 4 vCPUs (AMD EPYC), summing to 20 min.", "r²SCAN DFPT permittivity and Born charges with their ground state (9 atoms, 80 k-points, further k-points of its own for the field's response): 12 s on 16 vCPUs (AMD EPYC).", "phono3py and FourPhonon, phonon Boltzmann transport with three-phonon scattering and randomly sampled four-phonon processes, after a fit of force constants to given forces (9 atoms, 990 three-phonon q-points): 9.0 min on 16 vCPUs (AMD EPYC).", "Together these used 6.9 vCPU-hours."]}}